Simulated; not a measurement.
{"series": "O₂ molecules in amorphous Ga–Zn oxide (Ga:Zn = 1:5)", "what_changes": "the site", "about": "These values are gathered from the members' own records, and the series may have further members that aren't given here. A pair of members is compared in the methods that have both. The methods disagree on it if two put it in opposite orders, each by more than any stated margin, and it's otherwise too close to tell if one is within that margin. Signs are counted likewise. A percentage is null where the mean size is within the margin. Agreement between methods doesn't show that they're right.", "quantities": [{"quantity": "the barrier of the lowest hop found at charge 0 (O₂ moves to another place), in eV", "methods_and_checks": ["Plane-wave PAW DFT in our DFT code, in periodic amorphous cells of about 72 metal atoms that a learned potential quenched and r²SCAN relaxed. r²SCAN found the structures, and the hybrids are single points there. DD-PBE0 has 1/ε∞ of exact exchange, and HISS is a double range-separated hybrid. Each site is an O that was chosen beside its cell's widest void. \"HSE06, relaxed\" is no single point, but has each structure converged again in HSE06. At each charge DFT relaxed starting structures about the site. Where a first round of those gave a form of the wanted sort, with an even number of electrons, a learned potential proposed more. The lowest form of that sort was taken, which needn't be the lowest in the cell. Where hops were searched, it then settled, step by step, into any lower minimum that it reaches with its charge kept, either over less than 0.2 eV or, if that minimum is no hop away, by a way no higher than its lowest hop. The film wasn't annealed about it. The two added O stay bonded: as a molecule at 0, a superoxide at −1 and a peroxide at −2. Unlike other even forms, the molecule was relaxed with spin, as a triplet, and has to keep at least 1.4 of its spin of 2 on its own atoms. Two separate added O may lie lower, and so may the charge −4, as two oxide ions. The first starts lay within about 3.5 Å of the chosen O, and were followed wherever they relaxed to. No dispersion correction was added, which would lower a molecule's energy in the film. Its turning and rattling are treated as harmonic vibrations, which is crude in a wide void. A hop moves the defect by over 1.5 Å, or changes which anions are bonded to each other. It keeps its charge all the way, and in r²SCAN has a barrier back of at least 0.15 eV. Ways on which the charge leaves for a band weren't aimed at, and don't count. A hop may only cross the void that it's in, and leaving that can take several times as much, so the lowest doesn't show how mobile it is. It starts beside its cell's widest void, so the barriers to leaving that are probably higher than those between narrower places. Only the triplet's moves to other voids were aimed at, and at most sites only to those in which the molecule has at least 1.6 of its spin. That shuts out narrow voids, and any where it shares its spin with the film's O. A way counts if it keeps 1.4 at every minimum, though it may have less at a saddle. Splitting, or bonding to the film's O as a singlet, may be easier. A hop's barrier is r²SCAN's highest saddle over the start, with no zero-point energy or correction for images. Where it has several, those within 0.1 eV of that one were tested too, and some lower ones, as where its prefactor is large. Its rate adds the waiting time over any of them that lengthens the wait by a quarter or more in some method. An untested one may still be the slowest. A rate is along that one way, and counts no time in any minimum but the start. A hop's end may fall further. A single hop may be undone, so these aren't the activation energies of diffusion. A hop is a site's lowest of its sort in r²SCAN, even where the defect would sooner ionise. A site has no value where none of that sort was converged, and may have none where its search suggests a lower one, so those that have one needn't be typical. Nor has it one in a method in which the hop is shallow, with a filled level at its start or a counted saddle over the conduction edge or within 0.3 eV of it. Of a site's hops that end with the same sort of bonds among anions, only the lowest counts, and none does where a lower way was left unjoined. At 14 sites of seven such defects in two compositions, r²SCAN's search was repeated with about twice the starts and paths. Two, of F and Cl in an O's place, found lower starts and hadn't ended. Of the others' 14 lowest barriers, eight stayed within 0.05 eV, and six fell, by 3 to 23%, so a lower hop is often missed. Converged again in cells four times as large, in r²SCAN at the lower cutoff, 13 barriers moved by 0.06 eV (root mean square; 4% of their mean), and one of them by about 20%. Another, which moves 26 atoms, didn't converge there. At the same structures, 94 r²SCAN barriers, none of them O₂'s, differed in VASP by 0.05 eV (root mean square; 4% of their mean), and the oxide ion's by 9%. Against the RPA at the same structures, 131 barriers of F, Cl, N₂ and the oxide ion differed by 8% in r²SCAN, 4% in HSE06, 5% in DD-PBE0 and 14% in HISS (root mean squares, over their mean of 1.3 eV). These defects' prefactors weren't tested, and nor was the harmonic approximation. We know of no measured barrier or rate that is surely this defect's, so these values are unchecked."], "members": [{"member": "cell 1, site 116", "note": "With electrons at the conduction edge, in some method it may sooner change its charge.", "r²SCAN": 1.78, "HSE06": 2.01, "DD-PBE0": 2.03, "HISS": 2.13, "HSE06, relaxed": 1.93}, {"member": "cell 2, site 92", "note": "With electrons at the conduction edge, in some method it may sooner change its charge.", "r²SCAN": 1.27, "HSE06": 1.3, "DD-PBE0": 1.33, "HISS": 1.45, "HSE06, relaxed": 1.31}, {"member": "cell 3, site 72", "note": "With electrons at the conduction edge, in some method it may sooner change its charge.", "r²SCAN": 1.68, "HSE06": 2.03, "DD-PBE0": 2.07, "HISS": 2.22, "HSE06, relaxed": 1.95}, {"member": "cell 4, site 113", "note": "With electrons at the conduction edge, in some method it may sooner change its charge.", "r²SCAN": 1.62, "HSE06": 1.7, "DD-PBE0": 1.71, "HISS": 1.79, "HSE06, relaxed": 1.71}, {"member": "cell 5, site 83", "note": "With electrons at the conduction edge, in some method it may sooner change its charge.", "r²SCAN": 2.13, "HSE06": 2.29, "DD-PBE0": 2.33, "HISS": 2.48, "HSE06, relaxed": 2.27}, {"member": "cell 6, site 84", "note": "With electrons at the conduction edge, in some method it may sooner change its charge.", "r²SCAN": 1.06, "HSE06": 1.03, "DD-PBE0": 1.03, "HISS": 1.03, "HSE06, relaxed": 1.06}, {"member": "cell 7, site 133", "note": "With electrons at the conduction edge, in some method it may sooner change its charge.", "r²SCAN": 0.86, "HSE06": 0.85, "DD-PBE0": 0.83, "HISS": 0.77}], "agreement": {"margin": 0.05, "all methods": {"on_each_member's_sign": {"agree": 7, "disagree": 0}, "on_each_pair's_order": {"agree": 20, "disagree": 1}}, "HSE06 against r²SCAN": {"on_each_member's_sign": {"agree": 7, "disagree": 0}, "on_each_pair's_order": {"agree": 20, "disagree": 0, "too_close_to_tell": 1}, "mean_difference": 0.116, "mean_absolute_difference_as_percent_of_the_mean_size": 8.6, "mean_absolute_difference_in_changes_between_members_as_percent_of_their_mean_size": 30.9}, "DD-PBE0 against r²SCAN": {"on_each_member's_sign": {"agree": 7, "disagree": 0}, "on_each_pair's_order": {"agree": 20, "disagree": 0, "too_close_to_tell": 1}, "mean_difference": 0.133, "mean_absolute_difference_as_percent_of_the_mean_size": 10.1, "mean_absolute_difference_in_changes_between_members_as_percent_of_their_mean_size": 34.6}, "HISS against r²SCAN": {"on_each_member's_sign": {"agree": 7, "disagree": 0}, "on_each_pair's_order": {"agree": 20, "disagree": 1}, "mean_difference": 0.21, "mean_absolute_difference_as_percent_of_the_mean_size": 16.4, "mean_absolute_difference_in_changes_between_members_as_percent_of_their_mean_size": 50.0}, "HSE06, relaxed against r²SCAN": {"on_each_member's_sign": {"agree": 6, "disagree": 0}, "on_each_pair's_order": {"agree": 14, "disagree": 0, "too_close_to_tell": 1}, "mean_difference": 0.115, "mean_absolute_difference_as_percent_of_the_mean_size": 7.2, "mean_absolute_difference_in_changes_between_members_as_percent_of_their_mean_size": 24.9}}}, {"quantity": "the level (0/−2) from the conduction edge, in eV", "methods_and_checks": ["Plane-wave PAW DFT in our DFT code, in periodic amorphous cells of about 72 metal atoms that a learned potential quenched and r²SCAN relaxed. r²SCAN found the structures, and the hybrids are single points there. DD-PBE0 has 1/ε∞ of exact exchange, and HISS is a double range-separated hybrid. Each site is an O that was chosen beside its cell's widest void. \"HSE06, relaxed\" is no single point, but has each structure converged again in HSE06. At each charge DFT relaxed starting structures about the site. Where a first round of those gave a form of the wanted sort, with an even number of electrons, a learned potential proposed more. The lowest form of that sort was taken, which needn't be the lowest in the cell. Where hops were searched, it then settled, step by step, into any lower minimum that it reaches with its charge kept, either over less than 0.2 eV or, if that minimum is no hop away, by a way no higher than its lowest hop. The film wasn't annealed about it. The two added O stay bonded: as a molecule at 0, a superoxide at −1 and a peroxide at −2. Unlike other even forms, the molecule was relaxed with spin, as a triplet, and has to keep at least 1.4 of its spin of 2 on its own atoms. Two separate added O may lie lower, and so may the charge −4, as two oxide ions. The first starts lay within about 3.5 Å of the chosen O, and were followed wherever they relaxed to. No dispersion correction was added, which would lower a molecule's energy in the film. Its turning and rattling are treated as harmonic vibrations, which is crude in a wide void. A formation energy has the Fermi level at the same method's conduction edge, counts O from ½O₂ at rest, and has Kumagai and Oba's correction for a charge's images. A level (q/q′) is the Fermi level at which those charges' lowest forms tie. Unless they say otherwise, levels are counted from the same method's conduction edge in the perfect cell, with its atoms at rest, so a positive one is in the band. The valence edge is that cell's highest filled level, and a level under it means that the holes would rather be in the band. Two charges' forms may lie at different places, and what is calculated from both then includes the energy of that move. A site that has no such form, as one that traps nothing, has no value. At 30 sites of ten such defects in three compositions, r²SCAN's search was repeated with up to twice the starts and other random shakes. Of their 55 forms, 51 kept their energy within 0.05 eV. The other four differed by 0.3 to 0.5 eV (20 to 35% of r²SCAN's mean gap), two each way, so a search can miss a lower form. In cells four times as large, relaxed again in r²SCAN at the lower cutoff and with no new search, 55 formation energies moved by 0.13 eV, and 39 levels by 0.12 (root mean squares; both about 9% of that gap). Those of charged added O, of two holes and of two trapped electrons moved by up to 0.5. At the same structures, 16 r²SCAN levels differed in VASP by 0.04 eV, and 47 formation energies by 0.08 (root mean squares; 3 and 6% of that gap). From each method's conduction edge, 27 two-electron levels of added O, and of N, F or Cl in an O's place, lay on average 0.60 eV higher in r²SCAN than in the RPA with G₀W₀'s edge, and 0.42 higher in HSE06 (20 and 14% of G₀W₀'s gap). DD-PBE0's and HISS's differed from the RPA's by 2 and 4% of it (root mean squares). No energy or level of this defect in an amorphous film was compared with a measurement, so those and their trends with composition are unchecked. We found no sound measured energy of a peroxide of In, Ga or Zn. In crystals, the enthalpies of making Li₂O₂, SrO₂ and BaO₂ from their metals' oxides and O₂ were compared with measured ones, at 298 K and with r²SCAN's harmonic modes. HSE06's were too high by 0.29 eV for each added O (a root mean square; 49% of their size), which misses our bar of 0.2 eV, DD-PBE0's by 49%, HISS's by 41% and r²SCAN's by 27%. HSE06's changes between metals were off by 17% of the measured changes, within our bar of 50%. HSE06's gap of amorphous InGaZnO₄ is 21% under measured ones, and DD-PBE0's and HISS's are 8 to 9% over."], "members": [{"member": "cell 1, site 116", "note": "Its charges' forms lie 2.9 Å apart.", "r²SCAN": -0.4, "HSE06": -0.71, "DD-PBE0": -1.17, "HISS": -1.14, "HSE06, relaxed": -0.72}, {"member": "cell 2, site 92", "note": "Its charges' forms lie 7.6 Å apart.", "r²SCAN": -0.62, "HSE06": -0.95, "DD-PBE0": -1.41, "HISS": -1.39, "HSE06, relaxed": -0.95}, {"member": "cell 3, site 72", "r²SCAN": -0.23, "HSE06": -0.51, "DD-PBE0": -0.98, "HISS": -0.99, "HSE06, relaxed": -0.52}, {"member": "cell 4, site 113", "r²SCAN": -0.66, "HSE06": -0.97, "DD-PBE0": -1.42, "HISS": -1.39, "HSE06, relaxed": -0.99}, {"member": "cell 5, site 83", "note": "Its charges' forms lie 5.8 Å apart.", "r²SCAN": -0.66, "HSE06": -1.03, "DD-PBE0": -1.5, "HISS": -1.51, "HSE06, relaxed": -1.02}, {"member": "cell 6, site 84", "r²SCAN": -0.66, "HSE06": -1.0, "DD-PBE0": -1.45, "HISS": -1.43, "HSE06, relaxed": -1.0}, {"member": "cell 7, site 133", "note": "Its charges' forms lie 5.8 Å apart.", "r²SCAN": -0.56, "HSE06": -0.78, "DD-PBE0": -1.22, "HISS": -1.17}], "agreement": {"margin": 0.05, "all methods": {"on_each_member's_sign": {"agree": 7, "disagree": 0}, "on_each_pair's_order": {"agree": 14, "disagree": 0, "too_close_to_tell": 7}}, "HSE06 against r²SCAN": {"on_each_member's_sign": {"agree": 7, "disagree": 0}, "on_each_pair's_order": {"agree": 15, "disagree": 0, "too_close_to_tell": 6}, "mean_difference": -0.309, "mean_absolute_difference_as_percent_of_the_mean_size": 57.0, "mean_absolute_difference_in_changes_between_members_as_percent_of_their_mean_size": 30.9}, "DD-PBE0 against r²SCAN": {"on_each_member's_sign": {"agree": 7, "disagree": 0}, "on_each_pair's_order": {"agree": 14, "disagree": 0, "too_close_to_tell": 7}, "mean_difference": -0.766, "mean_absolute_difference_as_percent_of_the_mean_size": 141.4, "mean_absolute_difference_in_changes_between_members_as_percent_of_their_mean_size": 34.0}, "HISS against r²SCAN": {"on_each_member's_sign": {"agree": 7, "disagree": 0}, "on_each_pair's_order": {"agree": 14, "disagree": 0, "too_close_to_tell": 7}, "mean_difference": -0.747, "mean_absolute_difference_as_percent_of_the_mean_size": 138.0, "mean_absolute_difference_in_changes_between_members_as_percent_of_their_mean_size": 43.5}, "HSE06, relaxed against r²SCAN": {"on_each_member's_sign": {"agree": 6, "disagree": 0}, "on_each_pair's_order": {"agree": 9, "disagree": 0, "too_close_to_tell": 6}, "mean_difference": -0.328, "mean_absolute_difference_as_percent_of_the_mean_size": 61.0, "mean_absolute_difference_in_changes_between_members_as_percent_of_their_mean_size": 13.8}}}, {"quantity": "the level (0/−1) from the conduction edge, in eV", "methods_and_checks": ["Plane-wave PAW DFT in our DFT code, in periodic amorphous cells of about 72 metal atoms that a learned potential quenched and r²SCAN relaxed. r²SCAN found the structures, and the hybrids are single points there. DD-PBE0 has 1/ε∞ of exact exchange, and HISS is a double range-separated hybrid. Each site is an O that was chosen beside its cell's widest void. \"HSE06, relaxed\" is no single point, but has each structure converged again in HSE06. At each charge DFT relaxed starting structures about the site. Where a first round of those gave a form of the wanted sort, with an even number of electrons, a learned potential proposed more. The lowest form of that sort was taken, which needn't be the lowest in the cell. Where hops were searched, it then settled, step by step, into any lower minimum that it reaches with its charge kept, either over less than 0.2 eV or, if that minimum is no hop away, by a way no higher than its lowest hop. The film wasn't annealed about it. The two added O stay bonded: as a molecule at 0, a superoxide at −1 and a peroxide at −2. Unlike other even forms, the molecule was relaxed with spin, as a triplet, and has to keep at least 1.4 of its spin of 2 on its own atoms. Two separate added O may lie lower, and so may the charge −4, as two oxide ions. The first starts lay within about 3.5 Å of the chosen O, and were followed wherever they relaxed to. No dispersion correction was added, which would lower a molecule's energy in the film. Its turning and rattling are treated as harmonic vibrations, which is crude in a wide void. A formation energy has the Fermi level at the same method's conduction edge, counts O from ½O₂ at rest, and has Kumagai and Oba's correction for a charge's images. A level (q/q′) is the Fermi level at which those charges' lowest forms tie. Unless they say otherwise, levels are counted from the same method's conduction edge in the perfect cell, with its atoms at rest, so a positive one is in the band. The valence edge is that cell's highest filled level, and a level under it means that the holes would rather be in the band. Two charges' forms may lie at different places, and what is calculated from both then includes the energy of that move. A site that has no such form, as one that traps nothing, has no value. At 30 sites of ten such defects in three compositions, r²SCAN's search was repeated with up to twice the starts and other random shakes. Of their 55 forms, 51 kept their energy within 0.05 eV. The other four differed by 0.3 to 0.5 eV (20 to 35% of r²SCAN's mean gap), two each way, so a search can miss a lower form. In cells four times as large, relaxed again in r²SCAN at the lower cutoff and with no new search, 55 formation energies moved by 0.13 eV, and 39 levels by 0.12 (root mean squares; both about 9% of that gap). Those of charged added O, of two holes and of two trapped electrons moved by up to 0.5. At the same structures, 16 r²SCAN levels differed in VASP by 0.04 eV, and 47 formation energies by 0.08 (root mean squares; 3 and 6% of that gap). From each method's conduction edge, 27 two-electron levels of added O, and of N, F or Cl in an O's place, lay on average 0.60 eV higher in r²SCAN than in the RPA with G₀W₀'s edge, and 0.42 higher in HSE06 (20 and 14% of G₀W₀'s gap). DD-PBE0's and HISS's differed from the RPA's by 2 and 4% of it (root mean squares). No energy or level of this defect in an amorphous film was compared with a measurement, so those and their trends with composition are unchecked. We found no sound measured energy of a peroxide of In, Ga or Zn. In crystals, the enthalpies of making Li₂O₂, SrO₂ and BaO₂ from their metals' oxides and O₂ were compared with measured ones, at 298 K and with r²SCAN's harmonic modes. HSE06's were too high by 0.29 eV for each added O (a root mean square; 49% of their size), which misses our bar of 0.2 eV, DD-PBE0's by 49%, HISS's by 41% and r²SCAN's by 27%. HSE06's changes between metals were off by 17% of the measured changes, within our bar of 50%. HSE06's gap of amorphous InGaZnO₄ is 21% under measured ones, and DD-PBE0's and HISS's are 8 to 9% over."], "members": [{"member": "cell 1, site 116", "r²SCAN": -0.63, "HSE06": -1.0, "DD-PBE0": -1.47, "HISS": -1.46, "HSE06, relaxed": -1.0}, {"member": "cell 2, site 92", "note": "Its charges' forms lie 7.2 Å apart.", "r²SCAN": -0.78, "HSE06": -1.14, "DD-PBE0": -1.61, "HISS": -1.6, "HSE06, relaxed": -1.15}, {"member": "cell 3, site 72", "r²SCAN": -0.27, "HSE06": -0.55, "DD-PBE0": -1.02, "HISS": -1.01, "HSE06, relaxed": -0.56}, {"member": "cell 4, site 113", "r²SCAN": -0.87, "HSE06": -1.25, "DD-PBE0": -1.7, "HISS": -1.68, "HSE06, relaxed": -1.24}, {"member": "cell 5, site 83", "note": "Its charges' forms lie 6.4 Å apart.", "r²SCAN": -0.53, "HSE06": -0.96, "DD-PBE0": -1.43, "HISS": -1.43, "HSE06, relaxed": -0.93}, {"member": "cell 6, site 84", "r²SCAN": -0.68, "HSE06": -1.05, "DD-PBE0": -1.52, "HISS": -1.55}, {"member": "cell 7, site 133", "r²SCAN": -0.59, "HSE06": -0.86, "DD-PBE0": -1.31, "HISS": -1.29}], "agreement": {"margin": 0.05, "all methods": {"on_each_member's_sign": {"agree": 7, "disagree": 0}, "on_each_pair's_order": {"agree": 16, "disagree": 1, "too_close_to_tell": 4}}, "HSE06 against r²SCAN": {"on_each_member's_sign": {"agree": 7, "disagree": 0}, "on_each_pair's_order": {"agree": 17, "disagree": 1, "too_close_to_tell": 3}, "mean_difference": -0.351, "mean_absolute_difference_as_percent_of_the_mean_size": 56.6, "mean_absolute_difference_in_changes_between_members_as_percent_of_their_mean_size": 28.9}, "DD-PBE0 against r²SCAN": {"on_each_member's_sign": {"agree": 7, "disagree": 0}, "on_each_pair's_order": {"agree": 17, "disagree": 1, "too_close_to_tell": 3}, "mean_difference": -0.816, "mean_absolute_difference_as_percent_of_the_mean_size": 131.3, "mean_absolute_difference_in_changes_between_members_as_percent_of_their_mean_size": 30.5}, "HISS against r²SCAN": {"on_each_member's_sign": {"agree": 7, "disagree": 0}, "on_each_pair's_order": {"agree": 16, "disagree": 1, "too_close_to_tell": 4}, "mean_difference": -0.81, "mean_absolute_difference_as_percent_of_the_mean_size": 130.3, "mean_absolute_difference_in_changes_between_members_as_percent_of_their_mean_size": 36.8}, "HSE06, relaxed against r²SCAN": {"on_each_member's_sign": {"agree": 5, "disagree": 0}, "on_each_pair's_order": {"agree": 10, "disagree": 0}, "mean_difference": -0.36, "mean_absolute_difference_as_percent_of_the_mean_size": 58.4, "mean_absolute_difference_in_changes_between_members_as_percent_of_their_mean_size": 15.2}}}, {"quantity": "the level (−1/−2) from the conduction edge, in eV", "methods_and_checks": ["Plane-wave PAW DFT in our DFT code, in periodic amorphous cells of about 72 metal atoms that a learned potential quenched and r²SCAN relaxed. r²SCAN found the structures, and the hybrids are single points there. DD-PBE0 has 1/ε∞ of exact exchange, and HISS is a double range-separated hybrid. Each site is an O that was chosen beside its cell's widest void. \"HSE06, relaxed\" is no single point, but has each structure converged again in HSE06. At each charge DFT relaxed starting structures about the site. Where a first round of those gave a form of the wanted sort, with an even number of electrons, a learned potential proposed more. The lowest form of that sort was taken, which needn't be the lowest in the cell. Where hops were searched, it then settled, step by step, into any lower minimum that it reaches with its charge kept, either over less than 0.2 eV or, if that minimum is no hop away, by a way no higher than its lowest hop. The film wasn't annealed about it. The two added O stay bonded: as a molecule at 0, a superoxide at −1 and a peroxide at −2. Unlike other even forms, the molecule was relaxed with spin, as a triplet, and has to keep at least 1.4 of its spin of 2 on its own atoms. Two separate added O may lie lower, and so may the charge −4, as two oxide ions. The first starts lay within about 3.5 Å of the chosen O, and were followed wherever they relaxed to. No dispersion correction was added, which would lower a molecule's energy in the film. Its turning and rattling are treated as harmonic vibrations, which is crude in a wide void. A formation energy has the Fermi level at the same method's conduction edge, counts O from ½O₂ at rest, and has Kumagai and Oba's correction for a charge's images. A level (q/q′) is the Fermi level at which those charges' lowest forms tie. Unless they say otherwise, levels are counted from the same method's conduction edge in the perfect cell, with its atoms at rest, so a positive one is in the band. The valence edge is that cell's highest filled level, and a level under it means that the holes would rather be in the band. Two charges' forms may lie at different places, and what is calculated from both then includes the energy of that move. A site that has no such form, as one that traps nothing, has no value. At 30 sites of ten such defects in three compositions, r²SCAN's search was repeated with up to twice the starts and other random shakes. Of their 55 forms, 51 kept their energy within 0.05 eV. The other four differed by 0.3 to 0.5 eV (20 to 35% of r²SCAN's mean gap), two each way, so a search can miss a lower form. In cells four times as large, relaxed again in r²SCAN at the lower cutoff and with no new search, 55 formation energies moved by 0.13 eV, and 39 levels by 0.12 (root mean squares; both about 9% of that gap). Those of charged added O, of two holes and of two trapped electrons moved by up to 0.5. At the same structures, 16 r²SCAN levels differed in VASP by 0.04 eV, and 47 formation energies by 0.08 (root mean squares; 3 and 6% of that gap). From each method's conduction edge, 27 two-electron levels of added O, and of N, F or Cl in an O's place, lay on average 0.60 eV higher in r²SCAN than in the RPA with G₀W₀'s edge, and 0.42 higher in HSE06 (20 and 14% of G₀W₀'s gap). DD-PBE0's and HISS's differed from the RPA's by 2 and 4% of it (root mean squares). No energy or level of this defect in an amorphous film was compared with a measurement, so those and their trends with composition are unchecked. We found no sound measured energy of a peroxide of In, Ga or Zn. In crystals, the enthalpies of making Li₂O₂, SrO₂ and BaO₂ from their metals' oxides and O₂ were compared with measured ones, at 298 K and with r²SCAN's harmonic modes. HSE06's were too high by 0.29 eV for each added O (a root mean square; 49% of their size), which misses our bar of 0.2 eV, DD-PBE0's by 49%, HISS's by 41% and r²SCAN's by 27%. HSE06's changes between metals were off by 17% of the measured changes, within our bar of 50%. HSE06's gap of amorphous InGaZnO₄ is 21% under measured ones, and DD-PBE0's and HISS's are 8 to 9% over."], "members": [{"member": "cell 1, site 116", "note": "Its charges' forms lie 3.1 Å apart.", "r²SCAN": -0.18, "HSE06": -0.43, "DD-PBE0": -0.88, "HISS": -0.81, "HSE06, relaxed": -0.44}, {"member": "cell 2, site 92", "r²SCAN": -0.47, "HSE06": -0.76, "DD-PBE0": -1.21, "HISS": -1.18, "HSE06, relaxed": -0.75}, {"member": "cell 3, site 72", "r²SCAN": -0.19, "HSE06": -0.47, "DD-PBE0": -0.93, "HISS": -0.96, "HSE06, relaxed": -0.48}, {"member": "cell 4, site 113", "r²SCAN": -0.46, "HSE06": -0.7, "DD-PBE0": -1.14, "HISS": -1.1, "HSE06, relaxed": -0.73}, {"member": "cell 5, site 83", "r²SCAN": -0.8, "HSE06": -1.1, "DD-PBE0": -1.57, "HISS": -1.6, "HSE06, relaxed": -1.11}, {"member": "cell 6, site 84", "r²SCAN": -0.63, "HSE06": -0.94, "DD-PBE0": -1.38, "HISS": -1.31}, {"member": "cell 7, site 133", "note": "Its charges' forms lie 6.4 Å apart.", "r²SCAN": -0.53, "HSE06": -0.7, "DD-PBE0": -1.12, "HISS": -1.05, "HSE06, relaxed": -0.69}], "agreement": {"margin": 0.05, "all methods": {"on_each_member's_sign": {"agree": 7, "disagree": 0}, "on_each_pair's_order": {"agree": 17, "disagree": 1, "too_close_to_tell": 3}}, "HSE06 against r²SCAN": {"on_each_member's_sign": {"agree": 7, "disagree": 0}, "on_each_pair's_order": {"agree": 17, "disagree": 1, "too_close_to_tell": 3}, "mean_difference": -0.263, "mean_absolute_difference_as_percent_of_the_mean_size": 56.4, "mean_absolute_difference_in_changes_between_members_as_percent_of_their_mean_size": 20.6}, "DD-PBE0 against r²SCAN": {"on_each_member's_sign": {"agree": 7, "disagree": 0}, "on_each_pair's_order": {"agree": 17, "disagree": 1, "too_close_to_tell": 3}, "mean_difference": -0.71, "mean_absolute_difference_as_percent_of_the_mean_size": 152.5, "mean_absolute_difference_in_changes_between_members_as_percent_of_their_mean_size": 25.6}, "HISS against r²SCAN": {"on_each_member's_sign": {"agree": 7, "disagree": 0}, "on_each_pair's_order": {"agree": 17, "disagree": 1, "too_close_to_tell": 3}, "mean_difference": -0.679, "mean_absolute_difference_as_percent_of_the_mean_size": 145.7, "mean_absolute_difference_in_changes_between_members_as_percent_of_their_mean_size": 42.3}, "HSE06, relaxed against r²SCAN": {"on_each_member's_sign": {"agree": 6, "disagree": 0}, "on_each_pair's_order": {"agree": 11, "disagree": 1, "too_close_to_tell": 3}, "mean_difference": -0.262, "mean_absolute_difference_as_percent_of_the_mean_size": 59.7, "mean_absolute_difference_in_changes_between_members_as_percent_of_their_mean_size": 20.6}}}, {"quantity": "the correlation energy U, which is the second electron's level less the first's, in eV", "methods_and_checks": ["Plane-wave PAW DFT in our DFT code, in periodic amorphous cells of about 72 metal atoms that a learned potential quenched and r²SCAN relaxed. r²SCAN found the structures, and the hybrids are single points there. DD-PBE0 has 1/ε∞ of exact exchange, and HISS is a double range-separated hybrid. Each site is an O that was chosen beside its cell's widest void. \"HSE06, relaxed\" is no single point, but has each structure converged again in HSE06. At each charge DFT relaxed starting structures about the site. Where a first round of those gave a form of the wanted sort, with an even number of electrons, a learned potential proposed more. The lowest form of that sort was taken, which needn't be the lowest in the cell. Where hops were searched, it then settled, step by step, into any lower minimum that it reaches with its charge kept, either over less than 0.2 eV or, if that minimum is no hop away, by a way no higher than its lowest hop. The film wasn't annealed about it. The two added O stay bonded: as a molecule at 0, a superoxide at −1 and a peroxide at −2. Unlike other even forms, the molecule was relaxed with spin, as a triplet, and has to keep at least 1.4 of its spin of 2 on its own atoms. Two separate added O may lie lower, and so may the charge −4, as two oxide ions. The first starts lay within about 3.5 Å of the chosen O, and were followed wherever they relaxed to. No dispersion correction was added, which would lower a molecule's energy in the film. Its turning and rattling are treated as harmonic vibrations, which is crude in a wide void. A formation energy has the Fermi level at the same method's conduction edge, counts O from ½O₂ at rest, and has Kumagai and Oba's correction for a charge's images. A level (q/q′) is the Fermi level at which those charges' lowest forms tie. Unless they say otherwise, levels are counted from the same method's conduction edge in the perfect cell, with its atoms at rest, so a positive one is in the band. The valence edge is that cell's highest filled level, and a level under it means that the holes would rather be in the band. Two charges' forms may lie at different places, and what is calculated from both then includes the energy of that move. A site that has no such form, as one that traps nothing, has no value. At 30 sites of ten such defects in three compositions, r²SCAN's search was repeated with up to twice the starts and other random shakes. Of their 55 forms, 51 kept their energy within 0.05 eV. The other four differed by 0.3 to 0.5 eV (20 to 35% of r²SCAN's mean gap), two each way, so a search can miss a lower form. In cells four times as large, relaxed again in r²SCAN at the lower cutoff and with no new search, 55 formation energies moved by 0.13 eV, and 39 levels by 0.12 (root mean squares; both about 9% of that gap). Those of charged added O, of two holes and of two trapped electrons moved by up to 0.5. At the same structures, 16 r²SCAN levels differed in VASP by 0.04 eV, and 47 formation energies by 0.08 (root mean squares; 3 and 6% of that gap). From each method's conduction edge, 27 two-electron levels of added O, and of N, F or Cl in an O's place, lay on average 0.60 eV higher in r²SCAN than in the RPA with G₀W₀'s edge, and 0.42 higher in HSE06 (20 and 14% of G₀W₀'s gap). DD-PBE0's and HISS's differed from the RPA's by 2 and 4% of it (root mean squares). No energy or level of this defect in an amorphous film was compared with a measurement, so those and their trends with composition are unchecked. We found no sound measured energy of a peroxide of In, Ga or Zn. In crystals, the enthalpies of making Li₂O₂, SrO₂ and BaO₂ from their metals' oxides and O₂ were compared with measured ones, at 298 K and with r²SCAN's harmonic modes. HSE06's were too high by 0.29 eV for each added O (a root mean square; 49% of their size), which misses our bar of 0.2 eV, DD-PBE0's by 49%, HISS's by 41% and r²SCAN's by 27%. HSE06's changes between metals were off by 17% of the measured changes, within our bar of 50%. HSE06's gap of amorphous InGaZnO₄ is 21% under measured ones, and DD-PBE0's and HISS's are 8 to 9% over."], "members": [{"member": "cell 1, site 116", "note": "Its charges' forms lie up to 3.1 Å apart.", "r²SCAN": 0.45, "HSE06": 0.57, "DD-PBE0": 0.59, "HISS": 0.65, "HSE06, relaxed": 0.56}, {"member": "cell 2, site 92", "note": "Its charges' forms lie up to 7.6 Å apart.", "r²SCAN": 0.31, "HSE06": 0.38, "DD-PBE0": 0.4, "HISS": 0.42, "HSE06, relaxed": 0.4}, {"member": "cell 3, site 72", "r²SCAN": 0.08, "HSE06": 0.08, "DD-PBE0": 0.08, "HISS": 0.06, "HSE06, relaxed": 0.08}, {"member": "cell 4, site 113", "r²SCAN": 0.42, "HSE06": 0.55, "DD-PBE0": 0.56, "HISS": 0.57, "HSE06, relaxed": 0.51}, {"member": "cell 5, site 83", "note": "Its charges' forms lie up to 6.4 Å apart.", "r²SCAN": -0.27, "HSE06": -0.14, "DD-PBE0": -0.14, "HISS": -0.17, "HSE06, relaxed": -0.17}, {"member": "cell 6, site 84", "r²SCAN": 0.05, "HSE06": 0.12, "DD-PBE0": 0.14, "HISS": 0.24}, {"member": "cell 7, site 133", "note": "Its charges' forms lie up to 6.4 Å apart.", "r²SCAN": 0.06, "HSE06": 0.16, "DD-PBE0": 0.19, "HISS": 0.24}], "agreement": {"margin": 0.05, "all methods": {"on_each_member's_sign": {"agree": 6, "disagree": 0, "too_close_to_tell": 1}, "on_each_pair's_order": {"agree": 17, "disagree": 0, "too_close_to_tell": 4}}, "HSE06 against r²SCAN": {"on_each_member's_sign": {"agree": 6, "disagree": 0, "too_close_to_tell": 1}, "on_each_pair's_order": {"agree": 17, "disagree": 0, "too_close_to_tell": 4}, "mean_difference": 0.0886, "mean_absolute_difference_as_percent_of_the_mean_size": 37.8, "mean_absolute_difference_in_changes_between_members_as_percent_of_their_mean_size": 17.8}, "DD-PBE0 against r²SCAN": {"on_each_member's_sign": {"agree": 6, "disagree": 0, "too_close_to_tell": 1}, "on_each_pair's_order": {"agree": 17, "disagree": 0, "too_close_to_tell": 4}, "mean_difference": 0.103, "mean_absolute_difference_as_percent_of_the_mean_size": 43.9, "mean_absolute_difference_in_changes_between_members_as_percent_of_their_mean_size": 17.8}, "HISS against r²SCAN": {"on_each_member's_sign": {"agree": 6, "disagree": 0, "too_close_to_tell": 1}, "on_each_pair's_order": {"agree": 17, "disagree": 0, "too_close_to_tell": 4}, "mean_difference": 0.13, "mean_absolute_difference_as_percent_of_the_mean_size": 57.9, "mean_absolute_difference_in_changes_between_members_as_percent_of_their_mean_size": 28.9}, "HSE06, relaxed against r²SCAN": {"on_each_member's_sign": {"agree": 5, "disagree": 0}, "on_each_pair's_order": {"agree": 9, "disagree": 0, "too_close_to_tell": 1}, "mean_difference": 0.078, "mean_absolute_difference_as_percent_of_the_mean_size": 25.5, "mean_absolute_difference_in_changes_between_members_as_percent_of_their_mean_size": 12.9}}}, {"quantity": "the formation energy at charge 0, in eV", "methods_and_checks": ["Plane-wave PAW DFT in our DFT code, in periodic amorphous cells of about 72 metal atoms that a learned potential quenched and r²SCAN relaxed. r²SCAN found the structures, and the hybrids are single points there. DD-PBE0 has 1/ε∞ of exact exchange, and HISS is a double range-separated hybrid. Each site is an O that was chosen beside its cell's widest void. \"HSE06, relaxed\" is no single point, but has each structure converged again in HSE06. At each charge DFT relaxed starting structures about the site. Where a first round of those gave a form of the wanted sort, with an even number of electrons, a learned potential proposed more. The lowest form of that sort was taken, which needn't be the lowest in the cell. Where hops were searched, it then settled, step by step, into any lower minimum that it reaches with its charge kept, either over less than 0.2 eV or, if that minimum is no hop away, by a way no higher than its lowest hop. The film wasn't annealed about it. The two added O stay bonded: as a molecule at 0, a superoxide at −1 and a peroxide at −2. Unlike other even forms, the molecule was relaxed with spin, as a triplet, and has to keep at least 1.4 of its spin of 2 on its own atoms. Two separate added O may lie lower, and so may the charge −4, as two oxide ions. The first starts lay within about 3.5 Å of the chosen O, and were followed wherever they relaxed to. No dispersion correction was added, which would lower a molecule's energy in the film. Its turning and rattling are treated as harmonic vibrations, which is crude in a wide void. A formation energy has the Fermi level at the same method's conduction edge, counts O from ½O₂ at rest, and has Kumagai and Oba's correction for a charge's images. A level (q/q′) is the Fermi level at which those charges' lowest forms tie. Unless they say otherwise, levels are counted from the same method's conduction edge in the perfect cell, with its atoms at rest, so a positive one is in the band. The valence edge is that cell's highest filled level, and a level under it means that the holes would rather be in the band. Two charges' forms may lie at different places, and what is calculated from both then includes the energy of that move. A site that has no such form, as one that traps nothing, has no value. At 30 sites of ten such defects in three compositions, r²SCAN's search was repeated with up to twice the starts and other random shakes. Of their 55 forms, 51 kept their energy within 0.05 eV. The other four differed by 0.3 to 0.5 eV (20 to 35% of r²SCAN's mean gap), two each way, so a search can miss a lower form. In cells four times as large, relaxed again in r²SCAN at the lower cutoff and with no new search, 55 formation energies moved by 0.13 eV, and 39 levels by 0.12 (root mean squares; both about 9% of that gap). Those of charged added O, of two holes and of two trapped electrons moved by up to 0.5. At the same structures, 16 r²SCAN levels differed in VASP by 0.04 eV, and 47 formation energies by 0.08 (root mean squares; 3 and 6% of that gap). From each method's conduction edge, 27 two-electron levels of added O, and of N, F or Cl in an O's place, lay on average 0.60 eV higher in r²SCAN than in the RPA with G₀W₀'s edge, and 0.42 higher in HSE06 (20 and 14% of G₀W₀'s gap). DD-PBE0's and HISS's differed from the RPA's by 2 and 4% of it (root mean squares). No energy or level of this defect in an amorphous film was compared with a measurement, so those and their trends with composition are unchecked. We found no sound measured energy of a peroxide of In, Ga or Zn. In crystals, the enthalpies of making Li₂O₂, SrO₂ and BaO₂ from their metals' oxides and O₂ were compared with measured ones, at 298 K and with r²SCAN's harmonic modes. HSE06's were too high by 0.29 eV for each added O (a root mean square; 49% of their size), which misses our bar of 0.2 eV, DD-PBE0's by 49%, HISS's by 41% and r²SCAN's by 27%. HSE06's changes between metals were off by 17% of the measured changes, within our bar of 50%. HSE06's gap of amorphous InGaZnO₄ is 21% under measured ones, and DD-PBE0's and HISS's are 8 to 9% over."], "members": [{"member": "cell 1, site 116", "r²SCAN": 0.25, "HSE06": 0.74, "DD-PBE0": 0.72, "HISS": 0.69, "HSE06, relaxed": 0.72}, {"member": "cell 2, site 92", "r²SCAN": 0.38, "HSE06": 0.92, "DD-PBE0": 0.9, "HISS": 0.86, "HSE06, relaxed": 0.89}, {"member": "cell 3, site 72", "r²SCAN": 0.1, "HSE06": 0.5, "DD-PBE0": 0.48, "HISS": 0.42, "HSE06, relaxed": 0.49}, {"member": "cell 4, site 113", "r²SCAN": 0.1, "HSE06": 0.58, "DD-PBE0": 0.57, "HISS": 0.54, "HSE06, relaxed": 0.57}, {"member": "cell 5, site 83", "r²SCAN": 0.57, "HSE06": 1.21, "DD-PBE0": 1.2, "HISS": 1.18, "HSE06, relaxed": 1.16}, {"member": "cell 6, site 84", "r²SCAN": 0.67, "HSE06": 1.3, "DD-PBE0": 1.28, "HISS": 1.29, "HSE06, relaxed": 1.25}, {"member": "cell 7, site 133", "r²SCAN": 0.8, "HSE06": 1.34, "DD-PBE0": 1.32, "HISS": 1.29}], "agreement": {"margin": 0.05, "all methods": {"on_each_member's_sign": {"agree": 7, "disagree": 0}, "on_each_pair's_order": {"agree": 19, "disagree": 0, "too_close_to_tell": 2}}, "HSE06 against r²SCAN": {"on_each_member's_sign": {"agree": 7, "disagree": 0}, "on_each_pair's_order": {"agree": 19, "disagree": 0, "too_close_to_tell": 2}, "mean_difference": 0.531, "mean_absolute_difference_as_percent_of_the_mean_size": 129.6, "mean_absolute_difference_in_changes_between_members_as_percent_of_their_mean_size": 30.1}, "DD-PBE0 against r²SCAN": {"on_each_member's_sign": {"agree": 7, "disagree": 0}, "on_each_pair's_order": {"agree": 19, "disagree": 0, "too_close_to_tell": 2}, "mean_difference": 0.514, "mean_absolute_difference_as_percent_of_the_mean_size": 125.4, "mean_absolute_difference_in_changes_between_members_as_percent_of_their_mean_size": 30.3}, "HISS against r²SCAN": {"on_each_member's_sign": {"agree": 7, "disagree": 0}, "on_each_pair's_order": {"agree": 19, "disagree": 0, "too_close_to_tell": 2}, "mean_difference": 0.486, "mean_absolute_difference_as_percent_of_the_mean_size": 118.5, "mean_absolute_difference_in_changes_between_members_as_percent_of_their_mean_size": 36.2}, "HSE06, relaxed against r²SCAN": {"on_each_member's_sign": {"agree": 6, "disagree": 0}, "on_each_pair's_order": {"agree": 14, "disagree": 0, "too_close_to_tell": 1}, "mean_difference": 0.502, "mean_absolute_difference_as_percent_of_the_mean_size": 145.4, "mean_absolute_difference_in_changes_between_members_as_percent_of_their_mean_size": 31.2}}}, {"quantity": "the formation energy at charge −1, in eV", "methods_and_checks": ["Plane-wave PAW DFT in our DFT code, in periodic amorphous cells of about 72 metal atoms that a learned potential quenched and r²SCAN relaxed. r²SCAN found the structures, and the hybrids are single points there. DD-PBE0 has 1/ε∞ of exact exchange, and HISS is a double range-separated hybrid. Each site is an O that was chosen beside its cell's widest void. \"HSE06, relaxed\" is no single point, but has each structure converged again in HSE06. At each charge DFT relaxed starting structures about the site. Where a first round of those gave a form of the wanted sort, with an even number of electrons, a learned potential proposed more. The lowest form of that sort was taken, which needn't be the lowest in the cell. Where hops were searched, it then settled, step by step, into any lower minimum that it reaches with its charge kept, either over less than 0.2 eV or, if that minimum is no hop away, by a way no higher than its lowest hop. The film wasn't annealed about it. The two added O stay bonded: as a molecule at 0, a superoxide at −1 and a peroxide at −2. Unlike other even forms, the molecule was relaxed with spin, as a triplet, and has to keep at least 1.4 of its spin of 2 on its own atoms. Two separate added O may lie lower, and so may the charge −4, as two oxide ions. The first starts lay within about 3.5 Å of the chosen O, and were followed wherever they relaxed to. No dispersion correction was added, which would lower a molecule's energy in the film. Its turning and rattling are treated as harmonic vibrations, which is crude in a wide void. A formation energy has the Fermi level at the same method's conduction edge, counts O from ½O₂ at rest, and has Kumagai and Oba's correction for a charge's images. A level (q/q′) is the Fermi level at which those charges' lowest forms tie. Unless they say otherwise, levels are counted from the same method's conduction edge in the perfect cell, with its atoms at rest, so a positive one is in the band. The valence edge is that cell's highest filled level, and a level under it means that the holes would rather be in the band. Two charges' forms may lie at different places, and what is calculated from both then includes the energy of that move. A site that has no such form, as one that traps nothing, has no value. At 30 sites of ten such defects in three compositions, r²SCAN's search was repeated with up to twice the starts and other random shakes. Of their 55 forms, 51 kept their energy within 0.05 eV. The other four differed by 0.3 to 0.5 eV (20 to 35% of r²SCAN's mean gap), two each way, so a search can miss a lower form. In cells four times as large, relaxed again in r²SCAN at the lower cutoff and with no new search, 55 formation energies moved by 0.13 eV, and 39 levels by 0.12 (root mean squares; both about 9% of that gap). Those of charged added O, of two holes and of two trapped electrons moved by up to 0.5. At the same structures, 16 r²SCAN levels differed in VASP by 0.04 eV, and 47 formation energies by 0.08 (root mean squares; 3 and 6% of that gap). From each method's conduction edge, 27 two-electron levels of added O, and of N, F or Cl in an O's place, lay on average 0.60 eV higher in r²SCAN than in the RPA with G₀W₀'s edge, and 0.42 higher in HSE06 (20 and 14% of G₀W₀'s gap). DD-PBE0's and HISS's differed from the RPA's by 2 and 4% of it (root mean squares). No energy or level of this defect in an amorphous film was compared with a measurement, so those and their trends with composition are unchecked. We found no sound measured energy of a peroxide of In, Ga or Zn. In crystals, the enthalpies of making Li₂O₂, SrO₂ and BaO₂ from their metals' oxides and O₂ were compared with measured ones, at 298 K and with r²SCAN's harmonic modes. HSE06's were too high by 0.29 eV for each added O (a root mean square; 49% of their size), which misses our bar of 0.2 eV, DD-PBE0's by 49%, HISS's by 41% and r²SCAN's by 27%. HSE06's changes between metals were off by 17% of the measured changes, within our bar of 50%. HSE06's gap of amorphous InGaZnO₄ is 21% under measured ones, and DD-PBE0's and HISS's are 8 to 9% over."], "members": [{"member": "cell 1, site 116", "r²SCAN": -0.38, "HSE06": -0.26, "DD-PBE0": -0.74, "HISS": -0.78, "HSE06, relaxed": -0.28}, {"member": "cell 2, site 92", "r²SCAN": -0.4, "HSE06": -0.22, "DD-PBE0": -0.71, "HISS": -0.74, "HSE06, relaxed": -0.26}, {"member": "cell 3, site 72", "r²SCAN": -0.17, "HSE06": -0.05, "DD-PBE0": -0.54, "HISS": -0.59, "HSE06, relaxed": -0.08}, {"member": "cell 4, site 113", "r²SCAN": -0.78, "HSE06": -0.66, "DD-PBE0": -1.13, "HISS": -1.14, "HSE06, relaxed": -0.67}, {"member": "cell 5, site 83", "r²SCAN": 0.03, "HSE06": 0.25, "DD-PBE0": -0.22, "HISS": -0.25, "HSE06, relaxed": 0.23}, {"member": "cell 6, site 84", "r²SCAN": -0.01, "HSE06": 0.25, "DD-PBE0": -0.23, "HISS": -0.26}, {"member": "cell 7, site 133", "r²SCAN": 0.21, "HSE06": 0.48, "DD-PBE0": 0.01, "HISS": -0.01, "HSE06, relaxed": 0.43}], "agreement": {"margin": 0.05, "all methods": {"on_each_member's_sign": {"agree": 3, "disagree": 2, "too_close_to_tell": 2}, "on_each_pair's_order": {"agree": 19, "disagree": 0, "too_close_to_tell": 2}}, "HSE06 against r²SCAN": {"on_each_member's_sign": {"agree": 4, "disagree": 0, "too_close_to_tell": 3}, "on_each_pair's_order": {"agree": 19, "disagree": 0, "too_close_to_tell": 2}, "mean_difference": 0.184, "mean_absolute_difference_as_percent_of_the_mean_size": 65.2, "mean_absolute_difference_in_changes_between_members_as_percent_of_their_mean_size": 19.8}, "DD-PBE0 against r²SCAN": {"on_each_member's_sign": {"agree": 4, "disagree": 0, "too_close_to_tell": 3}, "on_each_pair's_order": {"agree": 19, "disagree": 0, "too_close_to_tell": 2}, "mean_difference": -0.294, "mean_absolute_difference_as_percent_of_the_mean_size": 104.0, "mean_absolute_difference_in_changes_between_members_as_percent_of_their_mean_size": 21.2}, "HISS against r²SCAN": {"on_each_member's_sign": {"agree": 4, "disagree": 0, "too_close_to_tell": 3}, "on_each_pair's_order": {"agree": 19, "disagree": 0, "too_close_to_tell": 2}, "mean_difference": -0.324, "mean_absolute_difference_as_percent_of_the_mean_size": 114.6, "mean_absolute_difference_in_changes_between_members_as_percent_of_their_mean_size": 23.3}, "HSE06, relaxed against r²SCAN": {"on_each_member's_sign": {"agree": 5, "disagree": 0, "too_close_to_tell": 1}, "on_each_pair's_order": {"agree": 14, "disagree": 0, "too_close_to_tell": 1}, "mean_difference": 0.143, "mean_absolute_difference_as_percent_of_the_mean_size": 43.7, "mean_absolute_difference_in_changes_between_members_as_percent_of_their_mean_size": 15.2}}}, {"quantity": "the formation energy at charge −2, in eV", "methods_and_checks": ["Plane-wave PAW DFT in our DFT code, in periodic amorphous cells of about 72 metal atoms that a learned potential quenched and r²SCAN relaxed. r²SCAN found the structures, and the hybrids are single points there. DD-PBE0 has 1/ε∞ of exact exchange, and HISS is a double range-separated hybrid. Each site is an O that was chosen beside its cell's widest void. \"HSE06, relaxed\" is no single point, but has each structure converged again in HSE06. At each charge DFT relaxed starting structures about the site. Where a first round of those gave a form of the wanted sort, with an even number of electrons, a learned potential proposed more. The lowest form of that sort was taken, which needn't be the lowest in the cell. Where hops were searched, it then settled, step by step, into any lower minimum that it reaches with its charge kept, either over less than 0.2 eV or, if that minimum is no hop away, by a way no higher than its lowest hop. The film wasn't annealed about it. The two added O stay bonded: as a molecule at 0, a superoxide at −1 and a peroxide at −2. Unlike other even forms, the molecule was relaxed with spin, as a triplet, and has to keep at least 1.4 of its spin of 2 on its own atoms. Two separate added O may lie lower, and so may the charge −4, as two oxide ions. The first starts lay within about 3.5 Å of the chosen O, and were followed wherever they relaxed to. No dispersion correction was added, which would lower a molecule's energy in the film. Its turning and rattling are treated as harmonic vibrations, which is crude in a wide void. A formation energy has the Fermi level at the same method's conduction edge, counts O from ½O₂ at rest, and has Kumagai and Oba's correction for a charge's images. A level (q/q′) is the Fermi level at which those charges' lowest forms tie. Unless they say otherwise, levels are counted from the same method's conduction edge in the perfect cell, with its atoms at rest, so a positive one is in the band. The valence edge is that cell's highest filled level, and a level under it means that the holes would rather be in the band. Two charges' forms may lie at different places, and what is calculated from both then includes the energy of that move. A site that has no such form, as one that traps nothing, has no value. At 30 sites of ten such defects in three compositions, r²SCAN's search was repeated with up to twice the starts and other random shakes. Of their 55 forms, 51 kept their energy within 0.05 eV. The other four differed by 0.3 to 0.5 eV (20 to 35% of r²SCAN's mean gap), two each way, so a search can miss a lower form. In cells four times as large, relaxed again in r²SCAN at the lower cutoff and with no new search, 55 formation energies moved by 0.13 eV, and 39 levels by 0.12 (root mean squares; both about 9% of that gap). Those of charged added O, of two holes and of two trapped electrons moved by up to 0.5. At the same structures, 16 r²SCAN levels differed in VASP by 0.04 eV, and 47 formation energies by 0.08 (root mean squares; 3 and 6% of that gap). From each method's conduction edge, 27 two-electron levels of added O, and of N, F or Cl in an O's place, lay on average 0.60 eV higher in r²SCAN than in the RPA with G₀W₀'s edge, and 0.42 higher in HSE06 (20 and 14% of G₀W₀'s gap). DD-PBE0's and HISS's differed from the RPA's by 2 and 4% of it (root mean squares). No energy or level of this defect in an amorphous film was compared with a measurement, so those and their trends with composition are unchecked. We found no sound measured energy of a peroxide of In, Ga or Zn. In crystals, the enthalpies of making Li₂O₂, SrO₂ and BaO₂ from their metals' oxides and O₂ were compared with measured ones, at 298 K and with r²SCAN's harmonic modes. HSE06's were too high by 0.29 eV for each added O (a root mean square; 49% of their size), which misses our bar of 0.2 eV, DD-PBE0's by 49%, HISS's by 41% and r²SCAN's by 27%. HSE06's changes between metals were off by 17% of the measured changes, within our bar of 50%. HSE06's gap of amorphous InGaZnO₄ is 21% under measured ones, and DD-PBE0's and HISS's are 8 to 9% over."], "members": [{"member": "cell 1, site 116", "r²SCAN": -0.56, "HSE06": -0.69, "DD-PBE0": -1.62, "HISS": -1.59, "HSE06, relaxed": -0.72}, {"member": "cell 2, site 92", "r²SCAN": -0.86, "HSE06": -0.98, "DD-PBE0": -1.91, "HISS": -1.92, "HSE06, relaxed": -1.01}, {"member": "cell 3, site 72", "r²SCAN": -0.36, "HSE06": -0.52, "DD-PBE0": -1.47, "HISS": -1.55, "HSE06, relaxed": -0.56}, {"member": "cell 4, site 113", "r²SCAN": -1.23, "HSE06": -1.36, "DD-PBE0": -2.28, "HISS": -2.24, "HSE06, relaxed": -1.4}, {"member": "cell 5, site 83", "r²SCAN": -0.76, "HSE06": -0.85, "DD-PBE0": -1.79, "HISS": -1.84, "HSE06, relaxed": -0.88}, {"member": "cell 6, site 84", "r²SCAN": -0.64, "HSE06": -0.69, "DD-PBE0": -1.61, "HISS": -1.56, "HSE06, relaxed": -0.74}, {"member": "cell 7, site 133", "r²SCAN": -0.32, "HSE06": -0.22, "DD-PBE0": -1.11, "HISS": -1.06, "HSE06, relaxed": -0.26}], "agreement": {"margin": 0.05, "all methods": {"on_each_member's_sign": {"agree": 7, "disagree": 0}, "on_each_pair's_order": {"agree": 17, "disagree": 0, "too_close_to_tell": 4}}, "HSE06 against r²SCAN": {"on_each_member's_sign": {"agree": 7, "disagree": 0}, "on_each_pair's_order": {"agree": 19, "disagree": 0, "too_close_to_tell": 2}, "mean_difference": -0.0829, "mean_absolute_difference_as_percent_of_the_mean_size": 16.5, "mean_absolute_difference_in_changes_between_members_as_percent_of_their_mean_size": 24.9}, "DD-PBE0 against r²SCAN": {"on_each_member's_sign": {"agree": 7, "disagree": 0}, "on_each_pair's_order": {"agree": 19, "disagree": 0, "too_close_to_tell": 2}, "mean_difference": -1.01, "mean_absolute_difference_as_percent_of_the_mean_size": 149.3, "mean_absolute_difference_in_changes_between_members_as_percent_of_their_mean_size": 29.5}, "HISS against r²SCAN": {"on_each_member's_sign": {"agree": 7, "disagree": 0}, "on_each_pair's_order": {"agree": 17, "disagree": 0, "too_close_to_tell": 4}, "mean_difference": -1.0, "mean_absolute_difference_as_percent_of_the_mean_size": 148.6, "mean_absolute_difference_in_changes_between_members_as_percent_of_their_mean_size": 43.8}, "HSE06, relaxed against r²SCAN": {"on_each_member's_sign": {"agree": 7, "disagree": 0}, "on_each_pair's_order": {"agree": 19, "disagree": 0, "too_close_to_tell": 2}, "mean_difference": -0.12, "mean_absolute_difference_as_percent_of_the_mean_size": 20.3, "mean_absolute_difference_in_changes_between_members_as_percent_of_their_mean_size": 24.4}}}]}